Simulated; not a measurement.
{"formula": "TbDyAg2O4", "space_group": "P-3m1", "property": "refractive index and optical absorption", "method": {"name": "r²SCAN by independent particles, moved to HSE06's gap, without excitons, local fields, phonons or spin–orbit coupling", "program": "our DFT code", "known_error": "We have no test with 4f electrons held in the core, and in our tests on 54 other crystals with direct gaps over 1.2 eV, it missed the refractive index measured below the gap by 3% on average."}, "notes": ["The 4f electrons of Tb and Dy are held in the core, so every transition from or to them is missing, and the real crystal can absorb light below these onsets.", "The onsets share the error of HSE06's gap. In our tests on 80 compounds of Cu or Ag, HSE06 missed the measured gap by 0.35 eV on average, and was usually too narrow.", "The remaining notes are on the crystal's structure and ground state.", "Tb and Dy are calculated as trivalent, with their 4f electrons held in the core, so those moments and levels are left out. Their PAW files are pslibrary's, regenerated with an added f projector that was set by agreement with VASP.", "Tb's filled 4f level can really lie above the anions' bands, and narrow the gap greatly.", "r²SCAN puts Cu's and Ag's filled d levels too high, so such a compound's gap is typically 0.8 to 1.5 eV too narrow, and can close."], "structure": {"cell": {"a": 3.516, "c": 12.411}, "sites": [["Ag", "2d", "1/3", "2/3", 0.2507], ["Tb", "1a", 0, 0, 0], ["Dy", "1b", 0, 0, 0.5], ["O", "2d", "1/3", "2/3", 0.085], ["O", "2d", "1/3", "2/3", 0.4164]], "relaxed_in": "r²SCAN", "starting_structure": "a calculated one from the Open Quantum Materials Database"}, "values": {"refractive_index_at_long_wavelengths": 2.07, "electronic_permittivity": 4.27, "refractive_index_at_589_nm": 2.14, "refractive_index_at_589_nm_by_polarisation": {"across c": 2.17, "along c": 2.07}, "birefringence_at_long_wavelengths": 0.072, "birefringence_at_589_nm": 0.092, "abbe_number": 21, "onset_of_direct_absorption_at_1_per_μm_eV": 4.64, "onset_above_band_gap_eV": 0.86, "onset_of_direct_absorption_at_10_per_μm_eV": 4.71, "direct_absorption_at_589_nm_per_μm": 0, "efficiency_of_an_ideal_solar_cell_0.5_μm_thick_by_direct_absorption_percent": 0.0}, "ground_state": {"method": "r²SCAN", "program": "our DFT code", "energy_above_hull_meV_per_atom": 3, "magnetic_order_without_4f_moments": "none"}, "notes_on_the_results": {"notes": ["Every transition is moved up by 1.12 eV, which makes the least direct gap 4.24 eV, as in HSE06. The band gap in HSE06 is 3.78 eV, and without phonons nothing is absorbed between the two.", "The transition across r²SCAN's least direct gap, at Γ, is forbidden or nearly so: its Kane energy 2|p|²/m is under 0.01 eV. The first transition at that point whose mean Kane energy is 1 eV or more lies 0.87 eV higher.", "Direct absorption that is under 1 per μm, but can still matter in a thick piece, begins at the least direct gap of 4.24 eV.", "Some polarisation reaches 1 per μm at 4.64 eV, and at 4.90 eV all of them do, a spread of 0.26 eV. By axis, it is first reached at 4.64 eV across c and 4.90 eV along c.", "Up to 11 eV, the mean ε₂, smoothed by 0.1 eV, has peaks of 9.5 at 5.4 eV, 5.2 at 7.0 eV and 4.0 at 9.7 eV."]}, "run_times": {"this_property": ["Our DFT code, HSE06 single point with band energies (8 atoms, 98 k-points, bands at 5 k-points): 93 s on 16 vCPUs (Intel Xeon).", "Our DFT code, r²SCAN single point with independent-particle optics (8 atoms, 144 k-points, 80 bands, k·p interpolation between the k-points): 41 s on 4 vCPUs (Intel Xeon).", "Our DFT code, r²SCAN single point with independent-particle optics (8 atoms, 144 k-points, 1 k-point for the optics, 25 empty bands): 9 s on 4 vCPUs (Intel Xeon).", "Together these used 28 vCPU-minutes."]}}